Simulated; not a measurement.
{"material": "amorphous SiO₂/largely crystalline HfO₂ with an oxide layer of Tc", "family": "dipole layers between amorphous silica and largely crystalline hafnia", "design": {"dopant": "Tc", "codopant": null, "share": 50}, "added_cations_1e14_per_cm2": {"Tc": 7.26}, "method": "Learned potentials made this structure. NEP89 quenched the two films, and PET-MAD relaxed them, and then, with every mass set to 25 u, melted the middle of the stack at 5000 K, held it at 3200 K for 4.5 ps, cooled it to 1400 K in 9 ps and then to 100 K, and relaxed it. r²SCAN at 500 eV (PAW, Γ point, dipole correction) then relaxed it for up to 12 steps, towards 0.12 eV/Å. Atoms tagged 0 stayed where the potentials put them, and those tagged 2 moved as one body. The undoped stacks' and crystalline oxides' values were calculated beforehand in the DFT code, with the same PAW files. A threshold shift is the vacuum step of a blank, which is the same stack with a layer of HfO₂, less this stack's. In trials with Tc alone, no chain of bonds joined the silica to the hafnia in 8 of 11 cells. The shift of such a cell is that of two separate faces with the oxide between them, and not of a bonded gate stack.", "check_against_measurements": "This method missed its check: for six elements, differences between mean shifts were 0.32 V off, where 0.25 was allowed and predicting no change gives 0.44. That supports a large change's direction, and not its size. The other quantities are unchecked. No measured shift was compared for Tc.", "limits": "There is no silicon channel, gate metal or fixed charge, and the layer was put at the interface by hand. The potentials have no explicit long-range electrostatics. PET-MAD's energies favour large dipoles more than r²SCAN's do, so it probably exaggerates differences between layers. The slab's free faces can set its gap. The melt's height is fixed by an assumed volume for each oxide, which the added thickness mostly repeats.", "note": "This is one small glass. Its step scatters from glass to glass by 0.6 to 1.2 V, depending on the layer, so only the mean of many is a prediction. A state's shares are as the DFT code divides it among the atoms, and another division would give other shares.", "zero_of_the_shifts": "The blank only adds HfO₂ to HfO₂, which should shift nothing, yet its vacuum step lies 0.26 ± 0.05 V from that of the stack with no layer, for an unknown cause. So the zero of these shifts is unsure by about that much, and those from the blank were mostly more negative than the measured ones.", "r2SCAN": {"vacuum_step_hafnia_less_silica_eV": 1.007, "slab_gap_eV": 0.267, "highest_filled_state_shares": {"Si": 0.0, "O": 0.93, "Hf": 0.06, "Tc": 0.0}, "lowest_empty_state_shares": {"Si": 0.01, "O": 0.5, "Hf": 0.0, "Tc": 0.49}, "threshold_shift_V": -2.487, "largest_force_left_eV_per_angstrom": 0.777, "dopants": {"Tc": {"effective_coordination_number": 3.88, "oxygen_bond_angstrom": 1.722, "share_of_its_oxygens_on_Si": 0.06, "share_of_its_oxygens_on_Hf": 0.36}}, "Si_O_Si_bridges": 47, "oxygens_on_one_Si": 2, "O_O_bonds": 0}, "structure_from_the_learned_potentials": {"cell_angstrom": [10.5, 10.5, 32.0], "elements": "Si O Si O O O O O O Si O O Si O O O Si O O O Si O O O Si O O O O O Si O Si Si Si Si Si Si O O O O O Si Si O O O Si O O Si O Si Si O O Si O Si O O O O Si O O O O O Si O O Hf O O O O O O O O Hf Hf O Hf O O Hf O O O O O O O O O Hf Hf Hf Hf Hf Hf Hf O Hf O O O O O Hf Hf Hf Hf O O O Hf O O O Hf O O O Hf O O O O O Hf Hf O O O O Hf O Hf O O Tc O O O O O O O O O O O O O O Tc O O O Tc Tc O O Tc O O Tc O O O O O Tc O Tc O", "tags": "001010011000010001111111000001010000111000110110110101100110010001101110211221221112112121212112221212111221111211212211222211222212122112121221111111111111111111111111111111111111", "positions_angstrom": [[4.132, 8.754, 5.719], [2.688, 8.373, 5.017], [10.18, 9.449, 11.525], [7.721, 10.191, 6.08], [9.145, 8.535, 12.419], [3.812, 10.216, 6.327], [1.936, 1.716, 5.838], [3.862, 3.316, 9.815], [4.086, 9.32, 11.966], [5.612, 3.394, 6.431], [0.353, 2.418, 7.927], [10.269, 0.332, 6.434], [8.254, 7.881, 8.255], [9.323, 2.804, 10.12], [8.756, 3.938, 7.69], [3.432, 5.638, 8.137], [9.342, 2.672, 8.521], [1.827, 1.537, 10.396], [10.44, 6.283, 11.995], [6.207, 2.925, 10.81], [3.865, 7.924, 11.187], [6.024, 5.245, 9.874], [8.11, 1.963, 12.297], [1.446, 6.18, 9.74], [0.407, 1.832, 6.389], [3.043, 1.366, 8.107], [9.001, 9.326, 8.237], [4.945, 4.82, 6.008], [0.233, 7.231, 5.339], [2.513, 7.253, 11.856], [9.237, 6.753, 5.777], [3.452, 7.937, 9.602], [8.638, 3.799, 6.063], [2.546, 6.866, 8.762], [3.883, 5.871, 6.582], [1.753, 7.31, 5.865], [1.088, 7.001, 11.084], [6.543, 2.29, 12.251], [4.3, 0.802, 10.339], [9.83, 2.774, 5.562], [2.514, 5.866, 5.687], [5.71, 3.415, 8.035], [0.242, 2.082, 12.285], [1.517, 1.119, 11.949], [7.04, 8.724, 5.861], [6.36, 3.255, 13.602], [0.96, 10.119, 12.277], [8.46, 1.379, 8.043], [5.437, 3.748, 9.608], [9.418, 0.226, 10.873], [4.424, 7.41, 6.607], [9.021, 6.907, 12.541], [5.634, 8.903, 5.057], [6.657, 6.524, 10.648], [9.409, 1.791, 11.382], [9.16, 6.843, 7.4], [8.917, 5.226, 5.35], [3.237, 1.808, 9.626], [7.684, 7.367, 9.682], [3.354, 1.25, 6.538], [6.888, 8.104, 7.383], [0.378, 8.375, 10.528], [7.098, 3.296, 5.766], [4.581, 2.198, 6.027], [8.854, 0.055, 7.193], [2.99, 1.154, 12.647], [5.64, 0.975, 12.564], [1.863, 7.658, 7.484], [7.686, 6.248, 11.902], [5.344, 7.248, 11.274], [4.274, 0.408, 11.909], [8.114, 7.74, 5.114], [9.001, 1.451, 26.928], [7.657, 1.328, 20.146], [8.029, 4.941, 23.14], [6.192, 1.449, 26.979], [9.002, 4.954, 26.926], [7.787, 8.613, 23.4], [1.262, 3.2, 25.167], [3.757, 8.45, 26.93], [7.418, 7.122, 17.386], [2.469, 5.011, 19.203], [1.252, 8.303, 21.672], [10.296, 10.198, 26.555], [5.204, 4.746, 22.756], [3.858, 3.127, 22.868], [3.752, 1.456, 26.924], [7.4, 3.134, 21.226], [7.629, 1.451, 25.456], [4.995, 1.42, 22.616], [3.793, 6.699, 24.97], [7.363, 10.257, 21.496], [9.008, 8.452, 26.929], [5.756, 2.08, 16.214], [5.064, 6.527, 20.982], [3.749, 4.954, 26.93], [6.191, 4.949, 26.98], [3.787, 3.207, 24.97], [6.626, 5.003, 21.391], [5.046, 6.7, 26.555], [3.955, 6.74, 22.858], [2.381, 4.952, 25.454], [8.859, 2.934, 22.82], [8.902, 6.94, 22.822], [1.148, 4.895, 20.933], [6.512, 3.201, 25.166], [10.299, 6.7, 26.551], [9.844, 5.519, 16.837], [2.675, 6.539, 21.033], [2.45, 8.116, 23.218], [3.858, 9.391, 20.941], [9.038, 3.199, 24.972], [8.815, 4.245, 18.304], [1.121, 1.75, 21.907], [7.629, 4.951, 25.455], [5.954, 10.182, 22.954], [9.041, 10.199, 24.971], [0.942, 4.951, 26.977], [6.466, 8.43, 19.484], [9.231, 10.342, 22.777], [0.942, 1.45, 26.983], [6.198, 8.452, 26.981], [6.515, 10.2, 25.163], [5.041, 3.201, 26.553], [3.395, 2.852, 14.669], [0.731, 10.273, 21.651], [6.517, 6.702, 25.169], [5.049, 10.199, 26.554], [1.265, 10.201, 25.167], [3.792, 10.197, 24.972], [0.711, 0.681, 18.301], [9.042, 6.702, 24.969], [2.659, 1.15, 20.124], [2.384, 8.452, 25.455], [2.378, 1.451, 25.456], [2.44, 1.662, 23.344], [2.703, 5.017, 23.365], [1.268, 6.702, 25.161], [8.201, 2.455, 18.556], [10.292, 3.199, 26.556], [7.683, 1.286, 23.428], [7.634, 8.451, 25.456], [0.949, 8.449, 26.978], [0.117, 6.486, 21.694], [3.598, 4.586, 15.216], [10.313, 4.456, 19.482], [0.352, 4.402, 14.5], [4.987, 4.308, 19.873], [4.485, 6.582, 18.31], [9.173, 7.727, 19.264], [10.284, 1.465, 23.452], [3.371, 5.581, 13.885], [10.186, 8.518, 22.932], [2.952, 1.736, 17.197], [1.023, 6.966, 15.116], [5.566, 0.916, 19.696], [0.086, 3.646, 22.106], [7.706, 6.717, 21.239], [3.741, 10.45, 15.252], [6.968, 2.802, 15.313], [1.004, 8.734, 19.545], [8.948, 6.481, 14.136], [5.177, 4.777, 15.811], [7.562, 7.235, 19.063], [3.974, 0.109, 19.747], [7.378, 5.301, 19.238], [1.201, 1.012, 15.216], [2.817, 1.315, 15.578], [2.499, 3.338, 21.34], [9.338, 1.476, 21.238], [4.0, 5.734, 19.664], [3.684, 9.867, 18.271], [8.833, 10.297, 19.142], [2.474, 4.966, 16.412], [8.101, 1.609, 15.052], [5.128, 8.393, 23.042], [10.308, 5.831, 15.189], [10.227, 9.026, 17.047], [10.405, 9.736, 18.562], [7.816, 4.01, 16.227]]}, "structure_after_r2SCAN": {"cell_angstrom": [10.5, 10.5, 32.0], "elements": "Si O Si O O O O O O Si O O Si O O O Si O O O Si O O O Si O O O O O Si O Si Si Si Si Si Si O O O O O Si Si O O O Si O O Si O Si Si O O Si O Si O O O O Si O O O O O Si O O Hf O O O O O O O O Hf Hf O Hf O O Hf O O O O O O O O O Hf Hf Hf Hf Hf Hf Hf O Hf O O O O O Hf Hf Hf Hf O O O Hf O O O Hf O O O Hf O O O O O Hf Hf O O O O Hf O Hf O O Tc O O O O O O O O O O O O O O Tc O O O Tc Tc O O Tc O O Tc O O O O O Tc O Tc O", "tags": "001010011000010001111111000001010000111000110110110101100110010001101110211221221112112121212112221212111221111211212211222211222212122112121221111111111111111111111111111111111111", "positions_angstrom": [[4.132, 8.754, 5.719], [2.688, 8.373, 5.017], [10.231, 9.47, 11.513], [7.721, 10.191, 6.08], [9.175, 8.564, 12.378], [3.812, 10.216, 6.327], [1.936, 1.716, 5.838], [3.878, 3.315, 9.815], [4.039, 9.336, 11.959], [5.612, 3.394, 6.431], [0.353, 2.418, 7.927], [10.269, 0.332, 6.434], [8.254, 7.881, 8.255], [9.32, 2.824, 10.112], [8.756, 3.938, 7.69], [3.432, 5.638, 8.137], [9.342, 2.672, 8.521], [1.845, 1.547, 10.394], [10.428, 6.303, 11.951], [6.228, 2.906, 10.803], [3.86, 7.928, 11.191], [6.028, 5.24, 9.904], [8.136, 1.896, 12.265], [1.439, 6.176, 9.721], [0.407, 1.832, 6.389], [3.043, 1.366, 8.107], [9.001, 9.326, 8.237], [4.945, 4.82, 6.008], [0.233, 7.231, 5.339], [2.516, 7.227, 11.844], [9.237, 6.753, 5.777], [3.441, 7.937, 9.601], [8.638, 3.799, 6.063], [2.546, 6.866, 8.762], [3.883, 5.871, 6.582], [1.753, 7.31, 5.865], [1.092, 7.004, 11.066], [6.577, 2.256, 12.24], [4.313, 0.797, 10.32], [9.83, 2.774, 5.562], [2.514, 5.866, 5.687], [5.71, 3.415, 8.035], [0.261, 2.117, 12.255], [1.541, 1.152, 11.959], [7.04, 8.724, 5.861], [6.431, 3.218, 13.58], [0.994, 10.15, 12.284], [8.46, 1.379, 8.043], [5.456, 3.742, 9.619], [9.499, 0.24, 10.814], [4.424, 7.41, 6.607], [9.033, 6.94, 12.546], [5.634, 8.903, 5.057], [6.667, 6.536, 10.657], [9.442, 1.789, 11.358], [9.16, 6.843, 7.4], [8.917, 5.226, 5.35], [3.249, 1.808, 9.627], [7.698, 7.348, 9.669], [3.354, 1.25, 6.538], [6.888, 8.104, 7.383], [0.438, 8.404, 10.516], [7.098, 3.296, 5.766], [4.581, 2.198, 6.027], [8.854, 0.055, 7.193], [3.033, 1.221, 12.623], [5.667, 0.945, 12.537], [1.863, 7.658, 7.484], [7.69, 6.282, 11.912], [5.364, 7.31, 11.22], [4.283, 0.416, 11.896], [8.114, 7.74, 5.114], [8.127, 1.734, 26.687], [7.144, 1.736, 19.83], [7.192, 5.251, 22.904], [5.318, 1.732, 26.737], [8.128, 5.236, 26.684], [6.969, 8.93, 23.101], [0.388, 3.483, 24.925], [2.883, 8.732, 26.688], [7.833, 6.804, 17.563], [1.77, 5.387, 19.122], [0.42, 8.584, 21.462], [9.422, 10.481, 26.313], [4.344, 4.991, 22.508], [3.106, 3.295, 22.636], [2.878, 1.739, 26.683], [6.639, 3.388, 21.022], [6.755, 1.733, 25.214], [4.259, 1.694, 22.344], [2.919, 6.982, 24.728], [6.749, 10.614, 21.116], [8.134, 8.734, 26.687], [5.818, 2.464, 16.319], [4.37, 6.886, 20.797], [2.875, 5.236, 26.688], [5.317, 5.232, 26.738], [2.913, 3.49, 24.728], [5.851, 5.246, 21.214], [4.172, 6.983, 26.314], [3.184, 7.088, 22.65], [1.507, 5.234, 25.212], [8.086, 3.237, 22.626], [8.171, 7.261, 22.675], [0.618, 5.199, 21.071], [5.638, 3.483, 24.924], [9.425, 6.983, 26.309], [10.055, 5.695, 16.802], [1.969, 6.996, 20.842], [1.66, 8.477, 22.956], [4.168, 9.848, 20.632], [8.164, 3.482, 24.73], [8.383, 4.752, 18.182], [0.304, 2.017, 21.736], [6.755, 5.233, 25.213], [5.237, 10.431, 22.546], [8.167, 10.482, 24.73], [0.068, 5.234, 26.735], [6.114, 8.553, 18.86], [8.448, 10.636, 22.559], [0.068, 1.732, 26.741], [5.324, 8.734, 26.739], [5.641, 10.482, 24.921], [4.168, 3.483, 26.311], [3.655, 3.301, 14.511], [-0.098, 10.554, 21.399], [5.643, 6.984, 24.927], [4.175, 10.481, 26.312], [0.391, 10.484, 24.925], [2.918, 10.48, 24.73], [0.414, 0.788, 17.585], [8.168, 6.984, 24.727], [2.247, 1.195, 19.868], [1.51, 8.734, 25.214], [1.504, 1.734, 25.214], [1.657, 1.901, 23.133], [1.739, 5.342, 22.973], [0.394, 6.985, 24.919], [7.754, 2.92, 18.3], [9.418, 3.482, 26.314], [6.889, 1.551, 23.161], [6.76, 8.733, 25.215], [0.075, 8.732, 26.736], [-0.631, 6.764, 21.636], [4.101, 5.038, 14.952], [9.716, 4.884, 19.49], [0.724, 4.762, 14.492], [4.296, 4.679, 19.631], [3.744, 6.98, 18.106], [8.765, 8.264, 19.652], [9.486, 1.738, 23.28], [4.173, 5.952, 13.552], [9.417, 8.835, 22.81], [2.806, 2.259, 17.052], [1.019, 7.378, 15.153], [5.086, 1.528, 19.128], [-0.64, 3.952, 22.04], [6.958, 7.058, 21.034], [3.872, 10.955, 15.282], [7.094, 2.833, 15.298], [0.615, 9.146, 19.304], [9.014, 6.534, 14.132], [5.603, 5.094, 15.717], [7.341, 7.445, 19.154], [3.701, 0.444, 19.382], [6.832, 5.507, 19.281], [1.356, 1.525, 14.848], [2.91, 1.819, 15.438], [1.763, 3.442, 21.071], [8.698, 1.888, 21.024], [3.309, 6.124, 19.474], [3.421, 10.071, 17.979], [8.544, 10.772, 18.82], [2.941, 5.63, 15.987], [8.015, 1.459, 15.125], [4.357, 8.679, 22.922], [10.465, 6.088, 15.198], [9.627, 9.018, 16.928], [10.015, 10.021, 18.228], [8.11, 4.108, 15.873]]}, "run_times": ["melt and quench of 2 cells with the learned potential PET-MAD, 64 runs (180 atoms): 2,883 to 8,793 s each on 4 vCPUs (AMD EPYC, Intel Xeon).", "r²SCAN relaxation, 114 runs (180 atoms): 167 to 1,161 s each on 16 vCPUs (AMD EPYC, Intel Xeon).", "HSE06 single point, 4 runs (180 atoms): 916 to 1,909 s each on 16 vCPUs (AMD EPYC, Intel Xeon).", "r²SCAN relaxation (180 atoms): 895 s on 16 vCPUs (AMD EPYC)."]}